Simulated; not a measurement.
{"formula": "Ba3Sr3Sb4As2", "space_group": "P-62m", "property": "effective masses", "method": {"name": "r²SCAN+rVV10 without spin–orbit coupling or phonons, as the bare bands' conductivity masses, averaged over each edge's carriers at 300 K", "program": "The DFT code and BoltzTraP2 26.3.1", "known_error": "In our tests against HSE06 with spin–orbit coupling, r²SCAN's mean masses were 8% off for the electrons of 12 semiconductors and 13% off for the holes of nine, which were mostly too light."}, "notes": ["A carrier's mass is the harmonic mean over directions.", "The distance to the next band is the least at one k-point, among the states within 0.1 eV of the edge.", "Spin–orbit coupling on its heavy atoms can change the masses markedly.", "Spin–orbit coupling splits a degenerate valence top, and can make the holes' density-of-states mass lighter.", "The remaining notes are on the crystal's structure and ground state.", "With spin–orbit coupling a gap in r²SCAN+rVV10 is usually too narrow, so it needn't be nearer the real one than the gap without."], "caution": "The crystal's structure or ground state is in some doubt; see the notes after the results.", "values": {"electron_mass_mₑ": 0.15, "electron_masses_by_direction_mₑ": {"in the ab plane": 1.9, "along c": 0.051}, "electron_density_of_states_mass_mₑ": 0.49, "effective_density_of_conduction_states_at_300_K_per_cm3": 8.6e+18, "conduction_bottom_at": "A", "distance_to_the_next_conduction_band_eV": 0.2, "hole_mass_mₑ": 0.67, "hole_masses_by_direction_mₑ": {"in the ab plane": 0.93, "along c": 0.42}, "hole_density_of_states_mass_mₑ": 1.1, "effective_density_of_valence_states_at_300_K_per_cm3": 2.8e+19, "valence_top_at": "Γ", "distance_to_the_next_valence_band_eV": 0.0}, "structure": {"cell": {"a": 8.854, "c": 6.619}, "sites": [["Ba", "3f", 0.298, 0, 0], ["Sr", "3g", 0.6628, 0, 0.5], ["Sb", "4h", "1/3", "2/3", 0.2247], ["As", "2e", 0, 0, 0.3119]], "relaxed_in": "r²SCAN+rVV10", "starting_structure": "a calculated one from the Open Quantum Materials Database"}, "ground_state": {"method": "r²SCAN+rVV10", "program": "dft", "energy_above_hull_meV_per_atom": 30, "magnetic_order": "none"}, "notes_on_the_results": {"notes": ["Two bands meet at the valence top, to within 5 meV.", "The remaining notes are on the crystal's structure and ground state.", "In r²SCAN+rVV10, a gap as narrow as this crystal's is often half the real one, or less."]}, "run_times": {"this_property": ["r²SCAN+rVV10 single point with band energies, 6 runs (12 atoms, 80 k-points): from 11 s (bands at 20 k-points) to 41 s (bands at 320 k-points) on 16 vCPUs (AMD EPYC), summing to 2.7 min.", "BoltzTraP2, band interpolation and Boltzmann transport (12 atoms, 4 bands, 510 irreducible k-points): 14 s on 4 vCPUs (AMD EPYC).", "Together these used 44 vCPU-minutes."]}}